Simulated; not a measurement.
{"title": "On bare NiO(100), SiCl₄ converts the oxide: one Ni atom leaves with Cl ligands, and the rest of the reagent stays", "sort": "conversion", "process": "A model of a step in thermal atomic layer etching. Materials and reagents are varied systematically, so this pair needn't be a known or workable etch.", "surface": "bare NiO(100). The reacting atom is one of the top Ni atoms, chosen for its low coordination. It starts with 5 O as neighbours.", "notation": "Each energy is that of its equation's right side less the left, so it's negative where energy is released. What isn't in square brackets is a gas.", "series": [{"series": "On oxides, SiCl₄ converts the oxide: a metal atom leaves with Cl ligands, and the rest of the reagent stays", "what_changes": "the surface", "here": "bare NiO(100)"}, {"series": "On the (100) face of a rock-salt oxide, SiCl₄ converts the oxide: a metal atom leaves with Cl ligands, and the rest of the reagent stays", "what_changes": "the compound", "here": "NiO"}, {"series": "On bare NiO(100), a reagent converts the oxide: one Ni atom leaves with Cl ligands, and the rest of the reagent stays", "what_changes": "the reagent", "here": "SiCl₄"}, {"series": "On bare NiO(100), MCl₄ converts the oxide: one Ni atom leaves with Cl ligands, and the rest of the reagent stays", "what_changes": "the central atom M", "here": "Si"}], "method": {"slab": "The slab was cut from the crystal, at r²SCAN+rVV10's lattice, as a stoichiometric and nonpolar one whose ending the learned potential PET-MAD chose. Both its sides were relaxed in r²SCAN+rVV10 before its lowest atoms were held. Its ions start in high spin, in an antiferromagnetic order. The searches for lower electronic states keep that order, and no Hubbard U is used. For this record DFT relaxed all but the 64 held atoms of the slab's 160 (Ni₈₀O₈₀), in a periodic cell of 11.75 by 12.08 Å at 76° (1.38 nm²) that is 27.5 Å high.", "dft": "Plane-wave PAW DFT in our DFT code, with a cutoff of 570 eV (around which the plane waves fade out), the Γ point alone, Gaussian smearing of 0.02 eV and a dipole correction. Each gas is one molecule in a box, at the same cutoff. Structures were converged on r²SCAN+rVV10's own forces, to 0.03 eV/Å unless a doubt says otherwise, by our optimiser, in which a learned potential only chooses the next point. Each energy is then a single point with a search for lower electronic states, magnetic ones included. The values in HSE06-D3(BJ), rev-vdW-DF2, RPBE and ωB97M-V are such single points on r²SCAN+rVV10's structures, and not those methods' own minima or saddles. RPBE has no dispersion term, so can put a state that dispersion binds, as it does a large adsorbed molecule, far too high.", "search": "Each changed surface was searched with the potential PET-MAD-S 1.6, learned from r²SCAN without spin, with D3(BJ) added, in 432 relaxations from random starts, short hot dynamics, ligands placed anew and hops of anions. That potential was shown Mg in place of Ni. The lowest forms were then annealed and ranked again by a second learned potential, for further starts. Only forms in which every ligand is whole and bonded to some metal atom or the new centre, and no other metal atom has moved by over 1.6 Å, were counted. Those counts include a deeper search, from new starts and with more moves of anions, for the surface with 1 Si in place of its Ni atom, and 2 Cl adsorbed. Molecules' shapes and spins were searched with the learned potential OrbMol-v2. DFT relaxed the lowest one or few of each, and its own lowest is given. A lower form may exist."}, "known_errors": ["This sort of step hasn't been checked against measurements on surfaces.", "A search with twice the effort and another seed led DFT to a form of one of the changed surfaces over 0.1 eV lower in 11 of 46 repeated cases (by up to 1.33 eV). Those repeats were made without any deeper search. On halides, slabs with 1.5 to 2.1 times the atoms changed 12 cases' energies by 0.076 eV on average (2.1% of their mean size), and by at most 0.22. VASP, on the same structures and where it found the same total moments, changed 26 cases' energies by 0.035 eV on average (1.3% of their mean size), and by at most 0.18. A finer k-mesh changed 24 cases' energies by 0.007 eV on average (0.2% of their mean size), and by at most 0.08.", "With two or more ligands on the atom, one search alone can miss a far lower form. ", "Molecules and crystals passed our check of the changes between like cases, against measured or tabulated enthalpies, which include the vibrations that these energies lack. r²SCAN+rVV10's mean errors, with their shares of the enthalpies' mean size, were 0.17 eV (5%) for 19 sublimations of halides, 0.10 eV (9%) for 13 gaseous dimers and adducts, 0.31 eV (33%) for 9 gas reactions that each exchange two to four F for Cl (half of it from InF₃ alone) and 0.33 eV (35%) for 4 reactions that form gaseous acetylacetonates. In the first two groups its values mostly lie above the enthalpies. On r²SCAN+rVV10's structures the four shares were 4, 8, 50 and 52% in HSE06-D3(BJ); 11, 10, 39 and 46% in rev-vdW-DF2; 43, 42, 41 and 53% in RPBE; 4, 5, 35 and 24% in ωB97M-V.", "Energies are electronic ones, extrapolated to no smearing, with no zero-point, thermal or entropy terms and no spin–orbit coupling. They hold for this slab and coverage, and the slab's size wasn't varied for this case.", "These are differences between minima. No barrier was calculated, nor any decomposition of the ligands, and each gas is the one written molecule, though some would condense or form larger ones.", "A conversion counts from the free reagent and the bare surface, so it includes the binding of all that stays. The merely adsorbed reagent may lie far lower, so a negative value doesn't show that the oxide is etched."], "values": [{"quantity": "energy of the conversion", "definition": "[the starting surface] + SiCl₄ → [the surface with 1 Si in place of its Ni atom, and 2 Cl adsorbed] + NiCl₂", "eV": {"r²SCAN+rVV10": -0.43, "HSE06-D3(BJ)": -0.82, "rev-vdW-DF2": -0.79, "RPBE": -0.57, "ωB97M-V": -0.71}, "agreement": "The 4 methods with dispersion agree on the sign, and span 0.39 eV, or 91% of r²SCAN+rVV10's value. RPBE, without dispersion, has the same sign as r²SCAN+rVV10."}], "notes": ["HSE06-D3(BJ)'s values are less sure, since the program warned of the starting surface and the surface with 1 Si in place of its Ni atom, and 2 Cl adsorbed (dispersion reference change).", "D3's coefficients for Ni switch near these structures, by a step of about 0.08 eV for each such atom, so HSE06-D3(BJ)'s values, and any that build on them, are less sure."], "states": {"about": "All of these are r²SCAN+rVV10's, unless a key names another method. An atom's number is its place in the cell, and a bonded neighbour is any atom within about 1.3 times the sum of the covalent radii. Atoms' moments are Hirshfeld's. A slab's gap and edges are those of the whole thin slab at its k-points, surface states and underside included, so they aren't the material's own. Where a molecule has no bound empty level, its LUMO is a state of its box. The dipole is the whole cell's, and is positive where its positive end is on top. Numbers differ from state to state. Positions are those of the reacting atom, its ligands and their bonded neighbours, or of the atoms around a vacancy, with the vacuum along +z.", "each": [{"state": "the starting surface", "formula": "Ni₈₀O₈₀", "bonded_neighbours_Å": {"Ni76": "O123 2.05, O131 2.07, O142 2.07, O139 2.08, O138 2.08"}, "bonds_that_tie_it_to_the_surface_Å": {"Ni76": [2.05, 2.07, 2.07, 2.08, 2.08]}, "bader_charges_e": {"Ni76": 1.24}, "moments_muB": {"cell": 0.0, "Ni76": -1.6, "sizes on the other Ni": "1.55 to 1.60"}, "gap_eV": {"r²SCAN+rVV10": 1.92, "HSE06-D3(BJ)": 3.71}, "band_edges_from_the_vacuum_eV": {"r²SCAN+rVV10": {"highest_filled": -4.81, "lowest_empty": -2.89}, "HSE06-D3(BJ)": {"highest_filled": -5.58, "lowest_empty": -1.87}}, "dipole_e_Å": 0.0, "positions_Å": "Ni76 4.41 7.27 14.25; O123 4.41 7.30 12.20; O131 2.94 5.81 14.26; O138 2.94 8.74 14.26; O139 5.88 8.74 14.26; O142 5.88 5.81 14.26"}, {"state": "SiCl₄", "formula": "SiCl₄", "bonded_neighbours_Å": {"Si1": "Cl3 2.02, Cl2 2.02, Cl5 2.02, Cl4 2.02"}, "bader_charges_e": {"Si1": 3.03, "Cl5": -0.76}}, {"state": "the surface with 1 Si in place of its Ni atom, and 2 Cl adsorbed", "formula": "Ni₇₉SiO₈₀Cl₂", "other_starts_relaxed_by_dft_lie_higher_by_eV": [0.0, 0.05, 0.06, 0.12], "bonded_neighbours_Å": {"Si160": "O138 1.74, O130 1.74, O122 1.75, O141 1.78, O137 1.78"}, "bonds_that_tie_it_to_the_surface_Å": {"Si160": [1.74, 1.74, 1.75, 1.78, 1.78]}, "ligands'_bonds_to_metal_atoms_Å": ["Cl: Cl161–Ni53 2.20", "Cl: Cl162–Ni72 2.20"], "bader_charges_e": {"Si160": 3.27, "Cl161": -0.66, "Cl162": -0.66, "sum over the ligands": -1.33}, "moments_muB": {"cell": 2.0, "Si160": 0.01, "sizes on the other Ni": "1.55 to 1.62"}, "gap_eV": {"r²SCAN+rVV10": 1.73, "HSE06-D3(BJ)": 3.43}, "band_edges_from_the_vacuum_eV": {"r²SCAN+rVV10": {"highest_filled": -6.47, "lowest_empty": -4.74}, "HSE06-D3(BJ)": {"highest_filled": -7.31, "lowest_empty": -3.88}}, "dipole_e_Å": -1.41, "positions_Å": "Ni53 1.41 4.28 14.45; Ni72 7.41 10.29 14.45; O122 4.41 7.29 12.26; O130 3.19 6.06 14.21; O137 3.16 8.53 14.26; O138 5.63 8.51 14.21; O141 5.65 6.04 14.25; Si160 4.41 7.29 14.01; Cl161 1.66 4.57 16.62; Cl162 7.15 9.99 16.62"}, {"state": "NiCl₂", "formula": "NiCl₂", "bonded_neighbours_Å": {"Ni1": "Cl3 2.04, Cl2 2.04"}, "bader_charges_e": {"Ni1": 0.99, "Cl2": -0.49, "Cl3": -0.49}, "moments_muB": {"molecule": 2.0, "Ni1": 1.55, "Cl2": 0.22, "Cl3": 0.22}, "homo_lumo_gap_eV": {"r²SCAN+rVV10": 2.19, "HSE06-D3(BJ)": 4.02}, "positions_Å": "Ni1 8.01 8.00 8.50; Cl2 8.16 7.54 6.52; Cl3 7.86 8.46 10.48"}]}, "run_times": ["r²SCAN+rVV10 relaxation in our DFT code, with the learned potential PET-MAD choosing the steps, 6 runs (160 to 162 atoms): 311 to 825 s each on 16 vCPUs (AMD EPYC).", "r²SCAN+rVV10 single point in our DFT code, with a search for lower electronic states, 6 runs (160 to 162 atoms): 182 to 1,081 s each on 16 vCPUs (AMD EPYC, Intel Xeon).", "search for low forms with the learned potential PET-MAD and D3(BJ), 4 runs (161 to 162 atoms): 1,898 to 3,890 s each on 16 vCPUs (AMD EPYC).", "search for low forms with the learned potential PET-MAD and D3(BJ) (160 atoms): 2,071 s on 32 vCPUs (AMD EPYC).", "rev-vdW-DF2 single point in our DFT code, with a search for lower electronic states, 2 runs (160 to 162 atoms): 80 to 92 s each on 16 vCPUs (AMD EPYC).", "RPBE single point in our DFT code, with a search for lower electronic states, 2 runs (160 to 162 atoms): 66 to 190 s each on 16 vCPUs (AMD EPYC).", "HSE06-D3(BJ) single point in our DFT code, with a search for lower electronic states (160 atoms): 31 s on one H200.", "ωB97M-V single point in our DFT code, with a search for lower electronic states (160 atoms): 80 s on one H200.", "search for a molecule's low forms with the learned potential OrbMol-v2, 2 runs (3 to 5 atoms): 13 to 17 s each on 8 vCPUs (AMD EPYC).", "r²SCAN+rVV10 relaxation of a molecule in our DFT code, with the learned potential OrbMol-v2 choosing the steps, 2 runs (3 to 5 atoms): 17 to 90 s each on 16 vCPUs (AMD EPYC).", "r²SCAN+rVV10 single point of a molecule in our DFT code, with a search for lower electronic states, 2 runs (3 to 5 atoms): 31 to 88 s each on 8 vCPUs (AMD EPYC).", "rev-vdW-DF2 single point of a molecule in our DFT code, with a search for lower electronic states, 2 runs (3 to 5 atoms): 20 to 54 s each on 8 vCPUs (AMD EPYC).", "RPBE single point of a molecule in our DFT code, with a search for lower electronic states, 2 runs (3 to 5 atoms): 10 to 25 s each on 8 vCPUs (AMD EPYC).", "HSE06-D3(BJ) single point of a molecule in our DFT code, with a search for lower electronic states (5 atoms): 25 s on 8 vCPUs (AMD EPYC).", "ωB97M-V single point of a molecule in our DFT code, with a search for lower electronic states (5 atoms): 87 s on 8 vCPUs (AMD EPYC).", "anneals by molecular dynamics, and relaxations with a learned potential, and not DFT (162 atoms): 72 s on one shared H100.", "HSE06-D3(BJ) single point in our DFT code, with a search for lower electronic states (162 atoms): 36 s on one H100.", "ωB97M-V single point in our DFT code, with a search for lower electronic states (162 atoms): 98 s on one H100.", "HSE06-D3(BJ) single point of a molecule in our DFT code, with a search for lower electronic states (3 atoms): 13 s on one H200.", "ωB97M-V single point of a molecule in our DFT code, with a search for lower electronic states (3 atoms): 22 s on one H200."]}